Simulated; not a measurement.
{"formula": "VSn4", "space_group": "Im-3m", "property": "orbital make-up of the electronic states", "method": {"name": "r²SCAN, with Löwdin's projections of the states", "program": "our DFT code", "known_error": "In our tests on 61 crystals, our DFT code and VASP agreed within 0.05 eV on a centre and 1 point on a share nine times in ten, but another choice of orbitals often changes a share by 10 to 60% of itself, and typically moves a centre by 0.1 eV, or by 0.3 for an early metal's d and 0.7 for a metal's p."}, "notes": ["Our DFT code projects the states on free atoms' orbitals, made orthogonal by Löwdin's method, and our own script averages over energy, so counts and shares are approximate.", "A shell's centre is the mean energy of the middle 80% of its filled states, over all its element's atoms, and its marks are the means around their 10% and 90% points. Its count includes its share of the bonds, so a formally empty shell has one too.", "Energies are from the Fermi level, and states are counted down to −17 eV. A shell may have gaps between its marks, so its centre is a mean and needn't be a level. Weight in a distant band can pull a mark far out, and the centre too.", "Densities of states are of both spins, and are converged to about 5%, except beside narrow peaks and in dips. Those at the Fermi level are averaged over about 0.1 eV, so beside a steep edge they take in its tail.", "The rest of the states lies in shells that aren't named, such as most elements' outer s, or in no orbital, as between the atoms. Most metals' empty p shells aren't projected on, so their neighbours' counts and shares take in part of that weight.", "These states are calculated without spin–orbit coupling, which would split Sn 5p.", "The remaining notes are on the crystal's structure and ground state.", "r²SCAN puts grey tin, the reference for Sn, about 0.1 eV per atom too far below white tin, the metal (against the real difference in Mehl et al., arXiv:2010.07168). So a metal's formation energy can be about 0.1 eV too high for each Sn atom, as our fit to measured intermetallics also finds, with a wide scatter. That changes its energy above the hull only where elemental Sn is a competing phase.", "r²SCAN can give a metal moments that are too large, or that the real one lacks, and can choose the wrong order."], "caution": "The crystal's structure or ground state is in some doubt; see the notes after the results.", "structure": {"cell": {"a": 6.346}, "sites": [["V", "2a", 0, 0, 0], ["Sn", "8c", 0.25, 0.25, 0.25]], "relaxed_in": "r²SCAN", "starting_structure": "a calculated one from the Alexandria database"}, "values": {"filled_shells": {"V 3d": {"electrons_per_atom": 4.1, "centre_eV": -2.09, "lower_mark_eV": -4.5, "upper_mark_eV": -0.7}, "Sn 5s": {"electrons_per_atom": 1.5, "centre_eV": -7.73, "lower_mark_eV": -10.2, "upper_mark_eV": -3.8}, "Sn 5p": {"electrons_per_atom": 2.6, "centre_eV": -3.41, "lower_mark_eV": -8.0, "upper_mark_eV": -1.0}}, "states_at_the_fermi_level_per_eV_per_atom": 0.38, "mean_states_per_eV_per_atom_in_ranges_from_the_fermi_level": {"−1.5 to 0 eV": 0.41, "−0.3 to 0 eV": 0.25, "0 to 0.3 eV": 0.54, "0 to 1.5 eV": 0.7}, "shares_at_the_fermi_level_percent": {"Sn 5p": 50, "V 3d": 31, "Sn 5s": 16, "the rest": 3}, "states_at_the_fermi_level_per_eV_per_atom_of_its_element": {"V 3d": 0.58, "Sn 5s": 0.077, "Sn 5p": 0.24}}, "ground_state": {"method": "r²SCAN", "program": "our DFT code", "energy_above_hull_meV_per_atom": 81, "magnetic_order": "antiferromagnetic"}, "notes_on_the_results": {"notes": ["Within 1.5 eV of the Fermi level the density of states, per eV and atom and averaged over about 0.1 eV, is highest (0.99) at the upper end of that range. Within 1.5 eV of the Fermi level it is lowest (0.23) at −1.30 eV.", "The remaining notes are on the crystal's structure and ground state.", "The crystal's relaxation moved far from the starting structure.", "The crystal's relaxation began in space group I-42m with 5 atoms in the primitive cell, and ended within 0.03 Å of the higher symmetry of space group Im-3m."]}, "run_times": {"this_property": ["Our DFT code, r²SCAN single point with density of states (10 atoms, 6×6×6 k-mesh, 11×11×11 k-mesh for the density of states, spin-polarised): 85 s on 16 vCPUs (Intel Xeon)."]}}